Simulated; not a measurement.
{"formula": "IrPtGa4", "space_group": "I4_1/amd", "property": "relaxed structure and formation energy", "method": {"name": "r²SCAN", "program": "our DFT code", "known_error": "On alloys and other crystals with few anions or none in our tests, it missed measured formation enthalpies by 0.05 eV per atom and volumes by 1.5% on average. Its competing phases and elements may have used any of our builds. Put on one zero, their energies agreed within 0.13 meV per atom in nine of ten, but about one magnetic run in fifty ended in another state."}, "notes": ["A learned potential took the relaxation's first steps, and DFT finished it. No distortion of lower symmetry was looked for, except any that an order of spins or orbitals brings, so the crystal may be unstable against one.", "The values with spin–orbit coupling rest on a further run, with no atom moved. All the others leave it out. In our tests on six compounds, our DFT code and VASP differed by 0.01 eV per atom on average in the coupling's effect on the formation energy.", "The hull is built from a list of measured and predicted phases of these elements, in the same method. Most of those were relaxed by a learned potential and then loosely by DFT, which in a few left the potential's cell as it was.", "In our tests the cohesive energies of 22 transition metals missed by 0.4 eV per atom on average, and a compound carries its elements' errors in proportion.", "The states at the Fermi level are averaged over about 0.1 eV.", "The formation energy is relative to fcc Ir, fcc Pt and α-Ga.", "Our list of phases has no other structure of this formula, so none was compared."], "structure": {"origin_choice": 2, "cell": {"a": 5.909, "c": 11.828}, "sites": [["Ir", "4a", 0, 0.75, 0.125], ["Pt", "4b", 0, 0.25, 0.375], ["Ga", "16f", 0.2431, 0, 0]], "relaxed_in": "r²SCAN", "before_relaxation": {"source": "a calculated one from the Alexandria database", "space_group": "Fddd", "origin_choice": 2, "cell": {"a": 8.44, "b": 8.528, "c": 11.858}, "sites": [["Ir", "8a", 0.125, 0.125, 0.125], ["Pt", "8b", 0.125, 0.125, 0.625], ["Ga", "32h", 0.1215, 0.3717, 0.2485]]}}, "values": {"formation_energy_eV_per_atom": -0.53, "energy_above_hull_meV_per_atom": 35, "cohesive_energy_eV_per_atom": 4.56, "band_gap_eV": 0.0, "states_at_fermi_level_per_eV_per_atom": 0.43, "unenhanced_sommerfeld_coefficient_mJ_per_K2_per_mol_of_atoms": 1.02, "density_g_per_cm3": 10.72, "volume_Å3_per_atom": 17.21, "magnetic_order": "none", "formation_energy_with_spin_orbit_eV_per_atom": -0.514, "band_gap_with_spin_orbit_eV": 0.0, "states_at_fermi_level_with_spin_orbit_per_eV_per_atom": 0.45, "dimensions_of_bonding": 3, "is_polar": false, "nearest_neighbours_Å": {"Ir–Ga": 2.54, "Pt–Ga": 2.58}, "neighbours": {"Ir": "8 Ga at 2.54 Å [cube]", "Pt": "8 Ga at 2.58 Å [cube]", "Ga": "2 Ir at 2.54 Å, 2 Pt at 2.58 Å and 6 Ga at 2.87 to 3.04 Å"}, "lowest_mixture_of_other_formulas": [{"formula": "IrGa2", "space_group": "Cmcm", "share_of_atoms": 0.5, "formation_energy_eV_per_atom": -0.499, "structure_is_from": "the Materials Project"}, {"formula": "PtGa2", "space_group": "Fm-3m", "share_of_atoms": 0.5, "formation_energy_eV_per_atom": -0.63, "structure_is_from": "the Materials Project"}], "energy_above_that_mixture_meV_per_atom": 35}, "notes_on_the_results": {"notes": ["The crystal's relaxation began in space group Fddd with 12 atoms in the primitive cell, and ended within 0.03 Å of the higher symmetry of space group I4_1/amd.", "No lower state came from starting with parallel or opposed spins."]}, "run_times": {"relaxation_and_ground_state": ["The learned potential PET-MAD, first guess at the structure, which DFT may not use (12 atoms): 11 s on 4 vCPUs (AMD EPYC).", "Our DFT code, r²SCAN single point, 7 runs (12 atoms): from 11 s (144 k-points, light settings) to 32 s (144 k-points, spin-polarised, light settings) on 4 vCPUs (AMD EPYC), summing to 2.4 min.", "Our DFT code, r²SCAN single point, 3 runs (24 atoms, spin-polarised, light settings): from 27 s (72 k-points) to 46 s (108 k-points) on 16 vCPUs (AMD EPYC), summing to 1.7 min.", "Our DFT code, r²SCAN relaxation, 2 runs (12 atoms): 11 s (200 k-points, 6 steps) and 16 s (432 k-points, 4 steps) on 16 vCPUs (AMD EPYC).", "Our DFT code, r²SCAN single point with band energies (12 atoms, 245 k-points, bands at 183 k-points): 15 s on 16 vCPUs (AMD EPYC).", "Our DFT code, r²SCAN single point with density of states (12 atoms, 5×5×5 k-mesh, 10×10×10 k-mesh for the density of states): 12 s on 16 vCPUs (AMD EPYC).", "Our DFT code, r²SCAN+SOC single point with density of states (12 atoms, 5×5×5 k-mesh, 10×10×10 k-mesh for the density of states): 41 s on 16 vCPUs (AMD EPYC).", "Together these used 62 vCPU-minutes."]}}